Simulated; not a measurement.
{"material": "amorphous Al₆₇Si₂₇Zr₆ oxide", "nominal_atomic_percent": {"Al": 25.14, "O": 62.48, "Si": 10.13, "Zr": 2.25}, "how_its_cells_were_made": "The learned potential PET-MAD-S 1.6 cooled 6 melts of about 99 atoms (starting temperature 3500 to 4100 K) at 78 to 90 K/ps, with its pressure corrected to DFT's, to 45% of their starting temperature, and then to 300 K in a few ps. VASP, in r²SCAN+rVV10 without spin, then relaxed each glass's atoms and volume at 0 K. Springs kept the hot anions from pairing. So fast a quench leaves more disorder than a real glass has, and the composition may really crystallise or unmix.", "cell": "Number 2 of 6. One cell's values scatter about the glass's.", "atoms_in_the_cell": {"Al": 24, "O": 62, "Si": 10, "Zr": 3}, "structure": {"method": "A learned potential's quench, last relaxed in r²SCAN+rVV10 by our DFT code.", "cubic_cell_side_angstrom": 10.619, "positions_angstrom": {"Al": [[7.92, 2.78, 5.18], [3.91, 5.07, 7.16], [6.08, 0.54, 0.43], [8.95, 9.75, 6.52], [7.59, 7.71, 7.35], [5.99, 6.6, 2.08], [8.19, 3.89, 2.71], [3.04, 2.81, 3.14], [4.96, 9.72, 8.27], [1.38, 7.55, 4.3], [4.15, 6.06, 4.07], [8.32, 5.24, 0.5], [9.55, 2.21, 7.27], [6.36, 10.53, 5.61], [7.41, 6.05, 4.84], [7.64, 0.6, 2.69], [0.19, 7.53, 7.38], [10.61, 2.45, 3.97], [2.01, 9.29, 1.89], [1.36, 1.3, 0.43], [1.95, 4.67, 4.71], [5.14, 2.23, 6.8], [2.05, 2.39, 7.94], [7.12, 1.07, 8.37]], "O": [[2.56, 2.21, 1.5], [0.21, 0.89, 3.14], [4.55, 8.57, 6.81], [8.5, 1.99, 9.23], [6.85, 8.16, 2.19], [5.22, 4.05, 6.58], [0.28, 3.2, 7.97], [1.21, 8.85, 8.1], [5.89, 0.2, 2.19], [4.76, 1.57, 0.21], [5.03, 5.89, 8.33], [3.41, 4.48, 3.5], [4.82, 10.0, 4.65], [3.2, 10.22, 8.51], [8.22, 3.4, 6.91], [3.4, 10.04, 2.49], [0.68, 7.54, 5.79], [1.64, 2.95, 4.19], [2.42, 4.32, 7.86], [6.12, 2.55, 8.33], [9.26, 8.32, 7.53], [4.28, 1.72, 3.59], [6.47, 1.75, 5.48], [3.98, 4.09, 0.15], [5.87, 6.34, 4.1], [7.84, 4.4, 4.4], [5.46, 6.49, 0.28], [0.88, 8.94, 3.23], [9.75, 5.92, 1.33], [9.04, 9.66, 2.64], [2.23, 7.8, 1.07], [9.66, 2.21, 5.41], [6.78, 7.79, 8.84], [7.41, 6.14, 6.6], [8.54, 0.65, 7.27], [7.24, 5.29, 1.93], [1.01, 0.88, 7.58], [2.71, 6.6, 9.55], [10.09, 3.91, 2.95], [3.24, 5.64, 5.63], [4.21, 6.57, 2.35], [2.34, 2.12, 9.73], [7.27, 9.15, 6.35], [7.79, 0.98, 0.91], [3.19, 7.86, 4.45], [7.77, 5.23, 9.5], [0.23, 5.99, 8.18], [1.5, 4.79, 1.27], [1.61, 10.19, 0.43], [8.37, 7.46, 4.27], [2.45, 9.9, 5.91], [3.42, 2.01, 6.97], [8.48, 3.47, 0.89], [7.3, 10.08, 4.09], [9.96, 9.94, 5.15], [8.04, 2.18, 3.32], [5.64, 0.36, 7.2], [4.52, 8.45, 9.52], [0.67, 4.69, 5.89], [10.36, 1.72, 0.47], [6.31, 10.48, 9.47], [1.06, 5.97, 3.5]], "Si": [[3.55, 2.58, 0.17], [3.74, 8.99, 5.5], [7.83, 8.64, 3.35], [5.47, 7.07, 9.41], [1.96, 10.22, 7.43], [10.34, 10.07, 3.63], [8.85, 2.05, 0.17], [0.83, 4.69, 7.47], [4.55, 0.22, 3.18], [0.27, 5.19, 2.2]], "Zr": [[2.47, 8.5, 9.75], [6.87, 4.46, 7.93], [3.16, 5.84, 0.76]]}}, "density": {"method": "The volume that VASP's r²SCAN+rVV10 gave after the learned potential's quench.", "known_error": "It was 4% from the measured density (root mean square) in 45 oxide glasses and dense films.", "g_per_cm3": 3.04}, "thermal_conductivity": {"method": "Calculated by the harmonic theory of Allen and Feldman, in r²SCAN+rVV10 without spin, by our plane-wave PAW DFT code. That relaxed the cell's atoms again at its volume, to 0.003 eV/Å, and found its force constants by perturbation theory, at 500 eV and Γ. They were interpolated to 4×4×4 wavevectors, with the long-ranged forces of the Born charges. A mode's diffusivity sums its couplings to the others by the heat flux, and we gave that sum's delta function a Gaussian's standard deviation of 1.5 meV, which is four spacings of the lower half of the modes. The modes have Bose–Einstein statistics, and the structure is frozen at every temperature. Anharmonicity, the long free paths of sound waves, any electrons' heat and a film's interfaces are left out.", "known_error": "It usually reads low, and it failed its check on films. For about 55 bulk oxide glasses at room temperature, it gave a median 0.8 of the measured value, and 0.65 to 1.1 for eight in ten. About a quarter of those were measured as diffusivities, which we multiplied by our own heat capacities. For 19 oxide and nitride films the median was 0.8 too, but that range was 0.5 to 1.6, and it predicted the changes between one laboratory's films no better than assuming none. In–Zn and In–Ga–Zn oxides read 0.45 to 0.75, and no oxide of Hf or Zr could be checked. Other temperatures are nearly unchecked, and the cold values can be much lower still, as Si₃N₄'s was at 100 K.", "at_300_k_w_per_m_k": 1.11, "along_x_y_and_z_at_300_k_w_per_m_k": [1.09, 1.2, 1.03], "by_temperature_w_per_m_k": {"100 K": 0.461, "150 K": 0.698, "200 K": 0.877, "250 K": 1.01, "300 K": 1.11, "400 K": 1.24, "500 K": 1.31, "600 K": 1.36}}, "dielectric_response": {"method": "Perturbation theory in r²SCAN+rVV10 by our DFT code, on a shifted 2×2×2 mesh, with the ions' part from the harmonic modes at Γ. One soft mode can dominate that part in a cell.", "known_error": "These weren't themselves checked against measurements. In 356 oxide cells both constants were a median 2% above those of a method in VASP, whose static constant erred by about 25% against measured oxides. That one was 1.6 to 1.8 times too high for five of nine films with much La or Zr, and only 0.4 to 0.6 of the four highest measured constants, those of Nb₂O₅, SrTa₂O₆, LaLuO₃ and a bismuth borate.", "electronic_dielectric_constant": 2.72, "static_dielectric_constant": 6.92, "mean_born_charges_e": {"Al": 2.79, "O": -1.8, "Si": 3.17, "Zr": 4.33}}, "run_times": ["r²SCAN+rVV10 relaxation, perturbation theory with a field and Allen–Feldman sums in our DFT code (99 atoms): 381 s on 16 vCPUs (AMD EPYC)."]}